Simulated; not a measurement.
{"formula": "Rb3Rh2O6", "space_group": "R-3", "property": "relaxed structure and formation energy", "method": {"name": "r²SCAN", "program": "dft", "known_error": "On oxides and halides in our tests, it missed measured formation enthalpies by 0.07 eV per atom and volumes by 1% on average. Its competing phases and elements may have used any of our builds. Put on one zero, their energies agreed within 0.13 meV per atom in nine of ten, but about one magnetic run in fifty ended in another state."}, "notes": ["A learned potential took the relaxation's first steps, and DFT finished it. No distortion of lower symmetry was looked for, except any that an order of spins or orbitals brings, so the crystal may be unstable against one.", "The hull is built from a list of measured and predicted phases of these elements, in the same method. Most of those were relaxed by a learned potential and then loosely by DFT, which in a few left the potential's cell as it was.", "In our tests the cohesive energies of 22 transition metals missed by 0.4 eV per atom on average, and a compound carries its elements' errors in proportion.", "A label such as Rh1 counts that element's sites, in the structure's order.", "The formation energy is relative to bcc Rb, fcc Rh and O₂ molecules.", "Our list of phases has no other structure of this formula, so none was compared.", "Without a U, r²SCAN can turn an insulating oxide or halide with moments into a metal.", "The calculation leaves out spin–orbit coupling, which is strong on Rh, and can change or remove the moments, and with them the order and any gap.", "r²SCAN can give a metal moments that are too large, or that the real one lacks, and can choose the wrong order."], "caution": "Some of these results are doubtful; see the notes after them.", "structure": {"cell": {"a": 11.283, "c": 10.486}, "sites": [["Rb", "18f", 0.0267, 0.3976, 0.3334], ["Rh", "3a", 0, 0, 0], ["Rh", "3b", 0, 0, 0.5], ["Rh", "6c", 0, 0, 0.2498], ["O", "18f", 0.0213, 0.1423, 0.3763], ["O", "18f", 0.0319, 0.1453, 0.8747]], "relaxed_in": "r²SCAN", "before_relaxation": {"source": "a guess, made by putting other elements into another crystal's structure, and relaxing or resizing it with learned potentials", "space_group": "R-3", "cell": {"a": 11.252, "c": 10.509}, "sites": [["Rb", "18f", 0.0258, 0.3961, 0.3323], ["Rh", "3a", 0, 0, 0], ["Rh", "3b", 0, 0, 0.5], ["Rh", "6c", 0, 0, 0.2514], ["O", "18f", 0.0191, 0.1415, 0.377], ["O", "18f", 0.0307, 0.1436, 0.8735]]}}, "values": {"formation_energy_eV_per_atom": -1.239, "energy_above_hull_meV_per_atom": 0, "cohesive_energy_eV_per_atom": 3.98, "band_gap_eV": 0.0, "states_at_fermi_level_per_eV_per_atom": 0.11, "unenhanced_sommerfeld_coefficient_mJ_per_K2_per_mol_of_atoms": 0.26, "density_g_per_cm3": 4.81, "volume_Å3_per_atom": 17.52, "magnetic_order": "ferromagnetic", "kind_of_order_is_decided_in_this_method": false, "net_moment_μB_per_formula_unit": 3.0, "dimensions_of_bonding": 3, "is_polar": false, "nearest_neighbours_Å": {"Rh–O": 1.98, "Rb–O": 2.76}, "neighbours": {"Rb": "7 O (6 at 2.76 to 3.04 and 1 at 3.52 Å) and 1 Rh at 3.38 Å [1 more O at 4.05 Å]", "Rh1": "6 O at 1.99 Å [RhO₆ octahedron, angles 81 to 99°]", "Rh2": "6 O at 1.98 Å [RhO₆ octahedron, angles 82 to 98°]", "Rh3": "6 O (3 at 1.98 and 3 at 2.00 Å) [RhO₆ octahedron, angles 81 to 101°]", "O1": "2 Rh at 1.98 and 2.00 Å (82° apart) and 4 Rb (3 at 2.83 to 2.91 and 1 at 3.52 Å)", "O2": "2 Rh at 1.98 and 1.99 Å (83° apart) and 3 Rb (1 at 2.76, 1 at 2.82 and 1 at 3.04 Å)"}, "shortest_distances_of_other_pairs_Å": {"Rh–Rh": 2.62, "Rb–Rb": 3.66}, "lowest_mixture_of_other_formulas": [{"formula": "Rb3RhO4", "space_group": "Pnma", "share_of_atoms": 0.485, "formation_energy_eV_per_atom": -1.225, "structure_is_by_analogy": true}, {"formula": "RbRh2O4", "space_group": "Pmmn", "share_of_atoms": 0.424, "formation_energy_eV_per_atom": -1.182, "structure_is_by_analogy": true}, {"formula": "RbO2", "space_group": "Immm", "share_of_atoms": 0.091, "formation_energy_eV_per_atom": -0.936, "structure_is_by_analogy": true}], "energy_above_that_mixture_meV_per_atom": -59}, "notes_on_the_results": {"notes": ["The states at the Fermi level are averaged over about 0.1 eV. Its bands overlap so little that this average may be what gives it most of them, so they and the Sommerfeld coefficient are only rough.", "Through its 6 O, each Rh shares faces with 2 Rh. That count leaves out Rb.", "The relaxed crystal is itself among the listed phases, one built by analogy with a form of K₃Ir₂O₆.", "The magnetic order is undecided, since an order that lay near or below parallel spins in rougher runs has no final run on this structure.", "A distortion to a lower symmetry shifts atoms by up to 0.03 Å, which is averaged out in the structure that is given.", "Any gap is under 0.05 eV, as the valence and conduction bands touch or nearly do. They are at most 0.01 eV apart."]}, "run_times": {"relaxation_and_ground_state": ["The learned potential PET-MAD, first guess at the structure, which DFT may not use (22 atoms): 13 s on 4 vCPUs (AMD EPYC).", "r²SCAN single point (22 atoms, 3×3×3 k-mesh, spin-polarised): 12 s on 4 vCPUs (AMD EPYC).", "r²SCAN single point, 16 runs: from 7 s (22 atoms, 100 k-points, light settings) to 2.7 min (44 atoms, 140 k-points, spin-polarised) on 16 vCPUs, summing to 8.6 min.", "r²SCAN relaxation, 4 runs (22 atoms, spin-polarised): from 24 s (5×5×5 k-mesh, 5 steps) to 93 s (275 k-points, 2 steps) on 16 vCPUs, summing to 3.4 min.", "r²SCAN single point, 4 runs (spin-polarised, light settings): from 27 s (22 atoms, 100 k-points) to 13 min (44 atoms, 56 k-points) on 16 vCPUs (Intel Xeon), summing to 16 min.", "r²SCAN single point with band energies, 4 runs (22 atoms, 275 k-points, spin-polarised): from 36 s (bands at 36 k-points) to 87 s (bands at 70 k-points) on 16 vCPUs, summing to 4.6 min.", "Together these used 8.8 vCPU-hours."]}}